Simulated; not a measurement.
{"formula": "C14H10Co2O10", "space_group": "P-1", "property": "electric field gradients and quadrupole couplings", "method": {"name": "r²SCAN+rVV10", "program": "dft", "known_error": "In our tests on 74 crystals, 83 quadrupole couplings of various elements lay typically 10% from the measured ones, and within 25% four times in five, though small ones can be far off."}, "notes": ["The gradients are for atoms at rest. Vzz is the tensor's principal value of largest size. A coupling is the size of eQVzz/h, for the isotope's tabulated quadrupole moment Q (Stone, IAEA, INDC(NDS)-0833, 2021). A site's number counts its element's sites in the structure's order.", "Our tests had no ²H. Where water or a CH₃, NH₃ or NH₄ group turns, a measured coupling is an average, and can be far smaller.", "The remaining notes are on the crystal's structure and ground state.", "In a crystal of molecules, the gap in r²SCAN+rVV10 was typically 35 to 45% narrower than by G₀W₀ in our tests."], "caution": "Some of these results are doubtful; see the notes after them.", "values": {"sites": {"Co1": {"Vzz_1e21_V_per_m2": 9.36, "asymmetry": 0.53, "Vzz_axis": "at 13° to its shortest bond (to C)", "isotope": "59Co", "quadrupole_coupling_size_MHz": 95.0, "highest_NQR_line_MHz": 19.8}, "Co2": {"Vzz_1e21_V_per_m2": 8.48, "asymmetry": 0.55, "Vzz_axis": "at 15° to its shortest bond (to C)", "isotope": "59Co", "quadrupole_coupling_size_MHz": 86.1, "highest_NQR_line_MHz": 17.9}, "H1": {"Vzz_1e21_V_per_m2": 2.62, "asymmetry": 0.04, "isotope": "2H", "quadrupole_coupling_size_MHz": 0.181, "highest_NQR_line_MHz": 0.138}, "H2": {"Vzz_1e21_V_per_m2": 2.81, "asymmetry": 0.03, "isotope": "2H", "quadrupole_coupling_size_MHz": 0.194, "highest_NQR_line_MHz": 0.147}, "H3": {"Vzz_1e21_V_per_m2": 2.65, "asymmetry": 0.05, "isotope": "2H", "quadrupole_coupling_size_MHz": 0.183, "highest_NQR_line_MHz": 0.14}, "H4": {"Vzz_1e21_V_per_m2": 2.78, "asymmetry": 0.03, "isotope": "2H", "quadrupole_coupling_size_MHz": 0.192, "highest_NQR_line_MHz": 0.146}, "H5": {"Vzz_1e21_V_per_m2": 2.85, "asymmetry": 0.03, "isotope": "2H", "quadrupole_coupling_size_MHz": 0.197, "highest_NQR_line_MHz": 0.149}, "H6": {"Vzz_1e21_V_per_m2": 2.62, "asymmetry": 0.05, "isotope": "2H", "quadrupole_coupling_size_MHz": 0.181, "highest_NQR_line_MHz": 0.138}, "H7": {"Vzz_1e21_V_per_m2": 2.87, "asymmetry": 0.03, "isotope": "2H", "quadrupole_coupling_size_MHz": 0.198, "highest_NQR_line_MHz": 0.15}, "H8": {"Vzz_1e21_V_per_m2": 2.81, "asymmetry": 0.04, "isotope": "2H", "quadrupole_coupling_size_MHz": 0.194, "highest_NQR_line_MHz": 0.147}, "H9": {"Vzz_1e21_V_per_m2": 2.68, "asymmetry": 0.05, "isotope": "2H", "quadrupole_coupling_size_MHz": 0.185, "highest_NQR_line_MHz": 0.141}, "H10": {"Vzz_1e21_V_per_m2": 2.76, "asymmetry": 0.03, "isotope": "2H", "quadrupole_coupling_size_MHz": 0.191, "highest_NQR_line_MHz": 0.144}, "C1": {"Vzz_1e21_V_per_m2": -6.72, "asymmetry": 0.01}, "C2": {"Vzz_1e21_V_per_m2": -7.04, "asymmetry": 0.04}, "C3": {"Vzz_1e21_V_per_m2": -3.75, "asymmetry": 0.91}, "C4": {"Vzz_1e21_V_per_m2": 4.28, "asymmetry": 0.37}, "C5": {"Vzz_1e21_V_per_m2": -7.13, "asymmetry": 0.03}, "C6": {"Vzz_1e21_V_per_m2": 1.0, "asymmetry": 0.39}, "C7": {"Vzz_1e21_V_per_m2": -2.83, "asymmetry": 0.81}, "C8": {"Vzz_1e21_V_per_m2": -7.06, "asymmetry": 0.02}, "C9": {"Vzz_1e21_V_per_m2": -2.8, "asymmetry": 0.85}, "C10": {"Vzz_1e21_V_per_m2": 4.32, "asymmetry": 0.38}, "C11": {"Vzz_1e21_V_per_m2": 1.0, "asymmetry": 0.41}, "C12": {"Vzz_1e21_V_per_m2": -7.04, "asymmetry": 0.03}, "C13": {"Vzz_1e21_V_per_m2": -3.74, "asymmetry": 0.93}, "C14": {"Vzz_1e21_V_per_m2": -6.71, "asymmetry": 0.02}, "O1": {"Vzz_1e21_V_per_m2": 15.6, "asymmetry": 0.41, "isotope": "17O", "quadrupole_coupling_size_MHz": 9.64, "highest_NQR_line_MHz": 2.8}, "O2": {"Vzz_1e21_V_per_m2": -14.9, "asymmetry": 0.03, "isotope": "17O", "quadrupole_coupling_size_MHz": 9.23, "highest_NQR_line_MHz": 2.77}, "O3": {"Vzz_1e21_V_per_m2": -1.62, "asymmetry": 0.37, "isotope": "17O", "quadrupole_coupling_size_MHz": 1.0, "highest_NQR_line_MHz": 0.294}, "O4": {"Vzz_1e21_V_per_m2": -2.12, "asymmetry": 0.16, "isotope": "17O", "quadrupole_coupling_size_MHz": 1.32, "highest_NQR_line_MHz": 0.393}, "O5": {"Vzz_1e21_V_per_m2": -2.17, "asymmetry": 0.26, "isotope": "17O", "quadrupole_coupling_size_MHz": 1.34, "highest_NQR_line_MHz": 0.397}, "O6": {"Vzz_1e21_V_per_m2": -2.46, "asymmetry": 0.34, "isotope": "17O", "quadrupole_coupling_size_MHz": 1.52, "highest_NQR_line_MHz": 0.447}, "O7": {"Vzz_1e21_V_per_m2": -1.55, "asymmetry": 0.42, "isotope": "17O", "quadrupole_coupling_size_MHz": 0.957, "highest_NQR_line_MHz": 0.278}, "O8": {"Vzz_1e21_V_per_m2": 15.4, "asymmetry": 0.38, "isotope": "17O", "quadrupole_coupling_size_MHz": 9.55, "highest_NQR_line_MHz": 2.79}, "O9": {"Vzz_1e21_V_per_m2": -15.0, "asymmetry": 0.02, "isotope": "17O", "quadrupole_coupling_size_MHz": 9.26, "highest_NQR_line_MHz": 2.78}, "O10": {"Vzz_1e21_V_per_m2": -2.61, "asymmetry": 0.2, "isotope": "17O", "quadrupole_coupling_size_MHz": 1.61, "highest_NQR_line_MHz": 0.48}}}, "structure": {"cell": {"a": 8.743, "b": 9.243, "c": 12.221, "alpha": 72.18, "beta": 88.31, "gamma": 63.55}, "sites": [["Co", "2i", 0.0773, 0.0177, 0.264], ["Co", "2i", 0.3263, 0.0287, 0.3416], ["H", "2i", 0.0043, 0.394, 0.064], ["H", "2i", 0.1217, 0.3965, 0.6381], ["H", "2i", 0.1833, 0.4082, 0.1154], ["H", "2i", 0.3067, 0.3113, 0.7363], ["H", "2i", 0.2001, 0.1853, 0.7395], ["H", "2i", 0.2972, 1.0029, 0.0214], ["H", "2i", 0.3243, 0.5959, 0.8799], ["H", "2i", 0.4414, 0.5468, 0.7626], ["H", "2i", 0.4891, 0.964, 0.097], ["H", "2i", 0.4518, 0.4723, 0.1096], ["C", "2i", 0.0634, 0.9248, 0.858], ["C", "2i", 0.0705, 0.8805, 0.6478], ["C", "2i", 0.0742, 0.3836, 0.8125], ["C", "2i", 0.0872, 0.3632, 0.1414], ["C", "2i", 0.1432, 0.7926, 0.3197], ["C", "2i", 0.1816, 0.3142, 0.726], ["C", "2i", 0.169, 0.1783, 0.2013], ["C", "2i", 0.2267, 0.1426, 0.4391], ["C", "2i", 0.2719, 0.026, 0.1887], ["C", "2i", 0.3732, 0.9466, 0.1065], ["C", "2i", 0.4444, 0.5119, 0.8563], ["C", "2i", 0.4431, 0.8085, 0.4275], ["C", "2i", 0.4783, 0.3301, 0.9096], ["C", "2i", 0.493, 0.0829, 0.3064], ["O", "2i", -0.0158, 0.4462, 0.2191], ["O", "2i", 0.0431, 0.301, 0.9], ["O", "2i", 0.1563, 0.8817, 0.9386], ["O", "2i", 0.1621, 0.8095, 0.5922], ["O", "2i", 0.16, 0.2186, 0.4996], ["O", "2i", 0.1856, 0.6491, 0.352], ["O", "2i", 0.3994, 0.8801, 0.721], ["O", "2i", 0.4207, 0.7665, 0.1514], ["O", "2i", 0.4239, 0.274, -0.0037], ["O", "2i", 0.4822, 0.3324, 0.518]], "relaxed_in": "r²SCAN+rVV10", "starting_structure": "a measured one from the Crystallography Open Database"}, "ground_state": {"method": "r²SCAN+rVV10", "program": "dft", "energy_above_hull_meV_per_atom": 298, "magnetic_order": "none"}, "notes_on_the_results": {"notes": ["By Löwdin's projections, Co1's d orbitals hold 7.74 electrons, and dxy + dx²−y² − (dxz + dyz)/2 − dz² is +0.14, with z along the axis of Vzz; Co2's d orbitals hold 7.75 electrons, and dxy + dx²−y² − (dxz + dyz)/2 − dz² is +0.12, with z along the axis of Vzz. These counts move charge from anions to cations, so they compare only between sites with like neighbours, and to about 0.03 electron. A positive imbalance makes Vzz more positive, but uneven p orbitals, which aren't counted, often outweigh it.", "Where the asymmetry is near 1, Vzz's sign and axis say little.", "The remaining notes are on the crystal's structure and ground state.", "Its volume ends 10% smaller than in the measured structure from which it began. The calculation leaves out thermal and zero-point expansion."]}, "run_times": {"this_property": ["r²SCAN+rVV10 single point with electric field gradients (72 atoms, 60 k-points): 1.7 min on 16 vCPUs (Intel Xeon).", "r²SCAN+rVV10 single point (72 atoms, 60 k-points): 2.1 min on 16 vCPUs (Intel Xeon).", "Together these used 60 vCPU-minutes."]}}